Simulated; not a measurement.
{"formula": "VAl2", "space_group": "I4_1/amd", "property": "relaxed structure and formation energy", "method": {"name": "r²SCAN", "program": "dft", "known_error": "On alloys and other crystals with few anions or none in our tests, it missed measured formation enthalpies by 0.05 eV per atom and volumes by 1.5% on average. Its competing phases and elements may have used any of our builds. Put on one zero, their energies agreed within 0.13 meV per atom in nine of ten, but about one magnetic run in fifty ended in another state."}, "notes": ["A learned potential took the relaxation's first steps, and DFT finished it. No distortion of lower symmetry was looked for, except any that an order of spins or orbitals brings, so the crystal may be unstable against one.", "In our tests the cohesive energies of 22 transition metals missed by 0.4 eV per atom on average, and a compound carries its elements' errors in proportion.", "The states at the Fermi level are averaged over about 0.1 eV.", "A label such as Al1 counts that element's sites, in the structure's order.", "The formation energy is relative to bcc V and fcc Al.", "Our list of phases has no other structure of this formula, so none was compared."], "structure": {"origin_choice": 2, "cell": {"a": 3.819, "c": 23.65}, "sites": [["V", "8e", 0, 0.25, 0.2983], ["Al", "8e", 0, 0.25, 0.1243], ["Al", "8e", 0, 0.25, 0.7875]], "relaxed_in": "r²SCAN", "before_relaxation": {"source": "a calculated one from the Alexandria database", "space_group": "I4_1/amd", "origin_choice": 2, "cell": {"a": 3.843, "c": 23.794}, "sites": [["V", "8e", 0, 0.25, 0.2985], ["Al", "8e", 0, 0.25, 0.1242], ["Al", "8e", 0, 0.25, 0.7874]]}}, "values": {"formation_energy_eV_per_atom": -0.249, "energy_above_hull_meV_per_atom": 92, "cohesive_energy_eV_per_atom": 4.2, "band_gap_eV": 0.0, "states_at_fermi_level_per_eV_per_atom": 0.45, "unenhanced_sommerfeld_coefficient_mJ_per_K2_per_mol_of_atoms": 1.06, "density_g_per_cm3": 4.04, "volume_Å3_per_atom": 14.37, "magnetic_order": "none", "list_of_orders": [{"order": "spins opposed in half of the V–V pairs at 2.98 Å and none at 3.63 Å (0.4 μB on V)", "energy_meV_per_magnetic_atom": -0.2}, {"order": "no moments", "energy_meV_per_magnetic_atom": 0}, {"order": "spins opposed in none of the V–V pairs at 2.98 Å and all at 3.63 Å (0.3 μB on V)", "energy_meV_per_magnetic_atom": 0.9}], "dimensions_of_bonding": 3, "is_polar": false, "nearest_neighbours_Å": {"Al–Al": 2.61, "V–Al": 2.62}, "neighbours": {"V": "10 Al at 2.62 to 2.79 Å and 2 V at 2.98 Å [cuboctahedron]", "Al1": "4 V (2 at 2.62 and 2 at 2.64 Å) and 8 Al (4 at 2.70, 2 at 2.80 and 2 at 2.83 Å) [cuboctahedron]", "Al2": "6 Al (2 at 2.61, 2 at 2.80 and 2 at 2.83 Å) and 6 V (4 at 2.71 and 2 at 2.79 Å) [cuboctahedron]"}, "lowest_mixture_of_other_formulas": [{"formula": "VAl3", "space_group": "I4/mmm", "share_of_atoms": 0.667, "formation_energy_eV_per_atom": -0.336, "structure_is_from": "the Materials Project"}, {"formula": "VAl", "space_group": "P2_1/m", "share_of_atoms": 0.333, "formation_energy_eV_per_atom": -0.351, "structure_is_from": "OQMD"}], "energy_above_that_mixture_meV_per_atom": 92}, "notes_on_the_results": {"notes": ["The hull is built from a list of measured and predicted phases of these elements, in the same method. Most of those were relaxed by a learned potential and then loosely by DFT, which in a few left the potential's cell as it was. Where a further search of such a phase's structure and magnetic order ended lower and lowers the hull, that result counts.", "The relaxed crystal is itself among the listed phases, one from Alexandria.", "This is the lowest state found from nine collinear starts. The list's distances and energies, per V, are from rougher runs with fewer k-points, on the structure relaxed from parallel spins. The differences below zero are too small for those runs to tell, and weren't followed up."]}, "run_times": {"relaxation_and_ground_state": ["The learned potential PET-OMat, first guess at the structure, which DFT may not use (12 atoms): 14 s on 4 vCPUs (AMD EPYC).", "r²SCAN single point, 12 runs (12 atoms): from 7 s (243 k-points, light settings) to 37 s (243 k-points, spin-polarised, light settings) on 4 vCPUs (AMD EPYC), summing to 2.9 min.", "r²SCAN single point, 4 runs (24 atoms, spin-polarised): from 12 s (100 k-points, light settings) to 61 s (400 k-points) on 16 vCPUs (AMD EPYC), summing to 2.1 min.", "r²SCAN relaxation, 2 runs (12 atoms, 256 k-points, spin-polarised, 5 steps): 11 s each on 16 vCPUs (AMD EPYC).", "r²SCAN single point with band energies (12 atoms, 256 k-points, bands at 119 k-points): 7 s on 16 vCPUs (AMD EPYC).", "Together these used 53 vCPU-minutes."]}}